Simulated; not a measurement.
{"material": "amorphous Al₀.₉Ga₀.₁O₀.₉₁N₀.₃₉ on GaN", "family": "amorphous insulators on GaN and silicon carbide", "design": {"channel": "GaN", "host": "Al", "guest": "Ga", "share": 0.1, "nitrogen": 0.3}, "what": "one periodic stack of amorphous Al₀.₉Ga₀.₁O₀.₉₁N₀.₃₉ and GaN(0001), with two interfaces", "formula": "Al54Ga126H18N146O60", "method": "Quenched from the melt with the learned potential PET-MAD, and partly relaxed in r²SCAN with the channel's inner planes held. The barriers use this stack's line-up, HSE06 edges for the channel, and dielectric-dependent PBE0 edges for the vibrating glass. The channel is two mirrored halves, whose backs are capped with hydrogen and face each other across a gap.", "check_against_measurements": {"summary": "Barriers for holes were compared with 18 photoemission values from three groups, mostly of simple oxides on GaN. A change of insulator within one group's values was 0.63 eV off, against 1.03 eV for predicting no change, but among the metal oxides alone it was hardly better than predicting no change. Barriers for electrons failed the same check (1.6 eV off, no better than no change), and oxynitrides, the interface's own dipole and the other properties are unchecked.", "properties": {"barrier for holes": {"bar": "missed, with an error in a change of 0.63 eV, where 0.5 was allowed and predicting no change gives 1.03", "least_change_taken_as_resolved": "0.65 eV"}}, "failed": {"barrier for electrons": "an error in a change of 1.63 eV, against a bar of 0.50 and 1.60 for predicting no change"}}, "known_limit": "Against 12 measured cases on GaN and SiC, ten of this method's conduction edges were within about 0.8 eV, as often high as low. MgO's was about 3 eV too low, and that of an oxide of Al and Ti 1.5 eV too high. So a change in the barrier for electrons between insulators was no better than predicting none.", "caveats": ["By our own rule, a cell is partly crystallised if its cations' strongest Bragg peak is over half a perfect crystal's. Glassy ones have 0.15 to 0.4 of it, and some lie between.", "The hybrid's gaps of these glasses can miss those of real films by about 2 eV either way. Silica's is 9.9 eV against a measured 8.9 (Afanas'ev and Stesmans, 2000), and MgO's barriers on GaN are 2.3 eV for holes and 0.1 for electrons, against a measured 1.2 and 2.8 (Supardan and colleagues, 2019)."], "against_photoemission": "This very pair wasn't compared. In the check's Al₂O₃ on GaN, the insulator's conduction edge over the channel's valence edge is 0.13 eV above the median of 3 series of measurements (whose values span 0.8 eV), and the barrier for holes is within 0.1 eV of the median of 2 series of measurements (whose values span 0.8 eV). Nitrogen moves the valence edge, and this design may miss by another amount.", "quench_ps": 13.8, "partly_crystallised": false, "strongest_bragg_peak_of_the_cations": 0.184, "barriers_ev": {"electrons": 2.229, "holes": -0.263}, "r2scan_gap_at_one_k_point_ev": 0.468, "largest_force_left_ev_angstrom": 0.064, "structure_from_learned_potential": {"lattice_angstrom": [[9.567, 5.524, 0.0], [-9.567, 5.524, 0.0], [0.0, 0.0, 47.362]], "sites_fractional": [["Ga", 0.9978, 0.5003, 0.5898], ["Ga", 0.1675, 0.8273, 0.5905], ["Ga", 0.0041, 0.9985, 0.5939], ["Ga", 0.1693, 0.3337, 0.5917], ["Ga", 0.3342, 0.6632, 0.5911], ["Ga", 0.335, 0.1697, 0.591], ["Ga", 0.504, 0.5017, 0.5906], ["Ga", 0.6734, 0.8448, 0.5952], ["Ga", 0.5013, 0.0087, 0.5914], ["Ga", 0.6669, 0.3353, 0.5941], ["Ga", 0.8308, 0.6648, 0.5906], ["Ga", 0.8404, 0.1753, 0.5943], ["N", 0.1696, 0.6636, 0.5775], ["N", 0.331, 0.9987, 0.5786], ["N", 0.1657, 0.1656, 0.5789], ["N", 0.3366, 0.4988, 0.5782], ["N", 0.5024, 0.8365, 0.5813], ["N", 0.5023, 0.3351, 0.5782], ["N", 0.6678, 0.6754, 0.5797], ["N", 0.8393, 0.0052, 0.5804], ["N", 0.6718, 0.1715, 0.5787], ["N", 0.8319, 0.5007, 0.5777], ["N", 0.0009, 0.8316, 0.5788], ["N", 0.0048, 0.336, 0.5785], ["Ga", 0.1669, 0.6661, 0.5366], ["Ga", 0.3332, 0.9998, 0.5372], ["Ga", 0.166, 0.1661, 0.5376], ["Ga", 0.3334, 0.4993, 0.5371], ["Ga", 0.5012, 0.8341, 0.5382], ["Ga", 0.5011, 0.3335, 0.5373], ["Ga", 0.6669, 0.6687, 0.5377], ["Ga", 0.8343, 0.001, 0.5385], ["Ga", 0.6684, 0.1683, 0.5378], ["Ga", 0.8324, 0.4994, 0.537], ["Ga", 0.0, 0.8335, 0.5375], ["Ga", 0.0001, 0.3327, 0.5374], ["N", 0.0, 0.5, 0.5241], ["N", 0.1667, 0.8333, 0.5241], ["N", 0.0, 0.0, 0.5241], ["N", 0.1667, 0.3333, 0.5241], ["N", 0.3333, 0.6667, 0.5241], ["N", 0.3333, 0.1667, 0.5241], ["N", 0.5, 0.5, 0.5241], ["N", 0.6667, 0.8333, 0.5241], ["N", 0.5, 0.0, 0.5241], ["N", 0.6667, 0.3333, 0.5241], ["N", 0.8333, 0.6667, 0.5241], ["N", 0.8333, 0.1667, 0.5241], ["Ga", 0.0, 0.5, 0.4827], ["Ga", 0.1667, 0.8333, 0.4827], ["Ga", 0.0, 0.0, 0.4827], ["Ga", 0.1667, 0.3333, 0.4827], ["Ga", 0.3333, 0.6667, 0.4827], ["Ga", 0.3333, 0.1667, 0.4827], ["Ga", 0.5, 0.5, 0.4827], ["Ga", 0.6667, 0.8333, 0.4827], ["Ga", 0.5, 0.0, 0.4827], ["Ga", 0.6667, 0.3333, 0.4827], ["Ga", 0.8333, 0.6667, 0.4827], ["Ga", 0.8333, 0.1667, 0.4827], ["N", 0.1667, 0.6667, 0.4692], ["N", 0.3333, 1.0, 0.4692], ["N", 0.1667, 0.1667, 0.4692], ["N", 0.3333, 0.5, 0.4692], ["N", 0.5, 0.8333, 0.4692], ["N", 0.5, 0.3333, 0.4692], ["N", 0.6667, 0.6667, 0.4692], ["N", 0.8333, 1.0, 0.4692], ["N", 0.6667, 0.1667, 0.4692], ["N", 0.8333, 0.5, 0.4692], ["N", 0.0, 0.8333, 0.4692], ["N", 1.0, 0.3333, 0.4692], ["Ga", 0.1667, 0.6667, 0.4279], ["Ga", 0.3333, 1.0, 0.4279], ["Ga", 0.1667, 0.1667, 0.4279], ["Ga", 0.3333, 0.5, 0.4279], ["Ga", 0.5, 0.8333, 0.4279], ["Ga", 0.5, 0.3333, 0.4279], ["Ga", 0.6667, 0.6667, 0.4279], ["Ga", 0.8333, 1.0, 0.4279], ["Ga", 0.6667, 0.1667, 0.4279], ["Ga", 0.8333, 0.5, 0.4279], ["Ga", 0.0, 0.8333, 0.4279], ["Ga", 1.0, 0.3333, 0.4279], ["N", 0.0, 0.5, 0.4144], ["N", 0.1667, 0.8333, 0.4144], ["N", 0.0, 0.0, 0.4144], ["N", 0.1667, 0.3333, 0.4144], ["N", 0.3333, 0.6667, 0.4144], ["N", 0.3333, 0.1667, 0.4144], ["N", 0.5, 0.5, 0.4144], ["N", 0.6667, 0.8333, 0.4144], ["N", 0.5, 0.0, 0.4144], ["N", 0.6667, 0.3333, 0.4144], ["N", 0.8333, 0.6667, 0.4144], ["N", 0.8333, 0.1667, 0.4144], ["Ga", 0.0, 0.5, 0.3731], ["Ga", 0.1667, 0.8333, 0.3731], ["Ga", 0.0, 0.0, 0.3731], ["Ga", 0.1667, 0.3333, 0.3731], ["Ga", 0.3333, 0.6667, 0.3731], ["Ga", 0.3333, 0.1667, 0.3731], ["Ga", 0.5, 0.5, 0.3731], ["Ga", 0.6667, 0.8333, 0.3731], ["Ga", 0.5, 0.0, 0.3731], ["Ga", 0.6667, 0.3333, 0.3731], ["Ga", 0.8333, 0.6667, 0.3731], ["Ga", 0.8333, 0.1667, 0.3731], ["N", 0.1667, 0.6667, 0.3595], ["N", 0.3333, 1.0, 0.3595], ["N", 0.1667, 0.1667, 0.3595], ["N", 0.3333, 0.5, 0.3595], ["N", 0.5, 0.8333, 0.3595], ["N", 0.5, 0.3333, 0.3595], ["N", 0.6667, 0.6667, 0.3595], ["N", 0.8333, 1.0, 0.3595], ["N", 0.6667, 0.1667, 0.3595], ["N", 0.8333, 0.5, 0.3595], ["N", 0.0, 0.8333, 0.3595], ["N", 1.0, 0.3333, 0.3595], ["H", 0.3333, 1.0, 0.338], ["H", 0.1667, 0.1667, 0.338], ["H", 0.3333, 0.5, 0.338], ["H", 0.5, 0.8333, 0.338], ["H", 0.6667, 0.6667, 0.338], ["H", 0.6667, 0.1667, 0.338], ["H", 0.8333, 0.5, 0.338], ["H", 0.0, 0.8333, 0.338], ["H", 1.0, 0.3333, 0.338], ["Ga", 0.9972, 0.5013, 0.0027], ["Ga", 0.1628, 0.8349, 0.9991], ["Ga", 0.9978, 0.0005, 0.9999], ["Ga", 0.1684, 0.3354, 0.999], ["Ga", 0.3298, 0.6657, 0.0041], ["Ga", 0.329, 0.1659, 0.0005], ["Ga", 0.5036, 0.4999, 0.0008], ["Ga", 0.6592, 0.8277, 0.0031], ["Ga", 0.4941, 0.9948, 0.9977], ["Ga", 0.6612, 0.3254, 0.9957], ["Ga", 0.8321, 0.6725, 0.9992], ["Ga", 0.8323, 0.167, 0.0007], ["N", 0.1618, 0.6683, 0.0146], ["N", 0.3331, 0.0007, 0.0131], ["N", 0.1632, 0.1674, 0.0134], ["N", 0.3346, 0.4983, 0.0139], ["N", 0.4951, 0.8352, 0.0152], ["N", 0.5003, 0.3295, 0.0127], ["N", 0.6663, 0.665, 0.0152], ["N", 0.8294, 0.9996, 0.0129], ["N", 0.6637, 0.1629, 0.0117], ["N", 0.8257, 0.498, 0.0114], ["N", 0.9979, 0.8355, 0.0137], ["N", 0.9986, 0.3319, 0.0136], ["Ga", 0.1658, 0.6678, 0.0556], ["Ga", 0.3337, 0.9999, 0.0544], ["Ga", 0.1665, 0.1668, 0.0547], ["Ga", 0.3338, 0.499, 0.0552], ["Ga", 0.4996, 0.8347, 0.0557], ["Ga", 0.5006, 0.3326, 0.0543], ["Ga", 0.6669, 0.6659, 0.0556], ["Ga", 0.8334, 0.0002, 0.055], ["Ga", 0.6656, 0.1662, 0.0541], ["Ga", 0.8308, 0.4996, 0.054], ["Ga", 0.9999, 0.8335, 0.0547], ["Ga", 0.0003, 0.3328, 0.0551], ["N", 0.0, 0.5, 0.0683], ["N", 0.1667, 0.8333, 0.0683], ["N", 0.0, 0.0, 0.0683], ["N", 0.1667, 0.3333, 0.0683], ["N", 0.3333, 0.6667, 0.0683], ["N", 0.3333, 0.1667, 0.0683], ["N", 0.5, 0.5, 0.0683], ["N", 0.6667, 0.8333, 0.0683], ["N", 0.5, 0.0, 0.0683], ["N", 0.6667, 0.3333, 0.0683], ["N", 0.8333, 0.6667, 0.0683], ["N", 0.8333, 0.1667, 0.0683], ["Ga", 0.0, 0.5, 0.1097], ["Ga", 0.1667, 0.8333, 0.1097], ["Ga", 0.0, 0.0, 0.1097], ["Ga", 0.1667, 0.3333, 0.1097], ["Ga", 0.3333, 0.6667, 0.1097], ["Ga", 0.3333, 0.1667, 0.1097], ["Ga", 0.5, 0.5, 0.1097], ["Ga", 0.6667, 0.8333, 0.1097], ["Ga", 0.5, 0.0, 0.1097], ["Ga", 0.6667, 0.3333, 0.1097], ["Ga", 0.8333, 0.6667, 0.1097], ["Ga", 0.8333, 0.1667, 0.1097], ["N", 0.1667, 0.6667, 0.1232], ["N", 0.3333, 1.0, 0.1232], ["N", 0.1667, 0.1667, 0.1232], ["N", 0.3333, 0.5, 0.1232], ["N", 0.5, 0.8333, 0.1232], ["N", 0.5, 0.3333, 0.1232], ["N", 0.6667, 0.6667, 0.1232], ["N", 0.8333, 1.0, 0.1232], ["N", 0.6667, 0.1667, 0.1232], ["N", 0.8333, 0.5, 0.1232], ["N", 0.0, 0.8333, 0.1232], ["N", 1.0, 0.3333, 0.1232], ["Ga", 0.1667, 0.6667, 0.1645], ["Ga", 0.3333, 1.0, 0.1645], ["Ga", 0.1667, 0.1667, 0.1645], ["Ga", 0.3333, 0.5, 0.1645], ["Ga", 0.5, 0.8333, 0.1645], ["Ga", 0.5, 0.3333, 0.1645], ["Ga", 0.6667, 0.6667, 0.1645], ["Ga", 0.8333, 1.0, 0.1645], ["Ga", 0.6667, 0.1667, 0.1645], ["Ga", 0.8333, 0.5, 0.1645], ["Ga", 0.0, 0.8333, 0.1645], ["Ga", 1.0, 0.3333, 0.1645], ["N", 0.0, 0.5, 0.178], ["N", 0.1667, 0.8333, 0.178], ["N", 0.0, 0.0, 0.178], ["N", 0.1667, 0.3333, 0.178], ["N", 0.3333, 0.6667, 0.178], ["N", 0.3333, 0.1667, 0.178], ["N", 0.5, 0.5, 0.178], ["N", 0.6667, 0.8333, 0.178], ["N", 0.5, 0.0, 0.178], ["N", 0.6667, 0.3333, 0.178], ["N", 0.8333, 0.6667, 0.178], ["N", 0.8333, 0.1667, 0.178], ["Ga", 0.0, 0.5, 0.2193], ["Ga", 0.1667, 0.8333, 0.2193], ["Ga", 0.0, 0.0, 0.2193], ["Ga", 0.1667, 0.3333, 0.2193], ["Ga", 0.3333, 0.6667, 0.2193], ["Ga", 0.3333, 0.1667, 0.2193], ["Ga", 0.5, 0.5, 0.2193], ["Ga", 0.6667, 0.8333, 0.2193], ["Ga", 0.5, 0.0, 0.2193], ["Ga", 0.6667, 0.3333, 0.2193], ["Ga", 0.8333, 0.6667, 0.2193], ["Ga", 0.8333, 0.1667, 0.2193], ["N", 0.1667, 0.6667, 0.2329], ["N", 0.3333, 1.0, 0.2329], ["N", 0.1667, 0.1667, 0.2329], ["N", 0.3333, 0.5, 0.2329], ["N", 0.5, 0.8333, 0.2329], ["N", 0.5, 0.3333, 0.2329], ["N", 0.6667, 0.6667, 0.2329], ["N", 0.8333, 1.0, 0.2329], ["N", 0.6667, 0.1667, 0.2329], ["N", 0.8333, 0.5, 0.2329], ["N", 0.0, 0.8333, 0.2329], ["N", 1.0, 0.3333, 0.2329], ["H", 0.3333, 1.0, 0.2544], ["H", 0.1667, 0.1667, 0.2544], ["H", 0.3333, 0.5, 0.2544], ["H", 0.5, 0.8333, 0.2544], ["H", 0.6667, 0.6667, 0.2544], ["H", 0.6667, 0.1667, 0.2544], ["H", 0.8333, 0.5, 0.2544], ["H", 0.0, 0.8333, 0.2544], ["H", 1.0, 0.3333, 0.2544], ["O", 0.1928, 0.3382, 0.6316], ["Al", 0.4602, 0.149, 0.6538], ["Al", 0.2309, 0.4503, 0.8125], ["O", 0.0093, 0.6882, 0.818], ["Al", 0.1346, 0.4507, 0.7592], ["O", 0.6908, 0.3451, 0.7315], ["N", 0.1109, 0.1803, 0.912], ["O", 0.7431, 0.3085, 0.7786], ["O", 0.7978, 0.0887, 0.8491], ["O", 0.8281, 0.7187, 0.9617], ["O", 0.2392, 0.8032, 0.776], ["N", 0.8174, 0.3809, 0.8339], ["N", 0.4801, 0.9724, 0.9559], ["Al", 0.4184, 0.9116, 0.7853], ["Al", 0.1714, 0.0561, 0.8966], ["N", 0.8485, 0.1959, 0.635], ["Al", 0.6466, 0.102, 0.9376], ["O", 0.8727, 0.1218, 0.7967], ["Al", 0.211, 0.842, 0.6863], ["Al", 0.2689, 0.2687, 0.9373], ["Al", 0.6583, 0.5091, 0.6473], ["O", 0.5266, 0.6026, 0.7424], ["Al", 0.5322, 0.7761, 0.8307], ["O", 0.7675, 0.8343, 0.9241], ["O", 0.4611, 0.8685, 0.8161], ["O", 0.9746, 0.5803, 0.7607], ["O", 0.6752, 0.0115, 0.9095], ["N", 0.2357, 0.1248, 0.7953], ["Al", 0.6486, 0.6717, 0.9432], ["O", 0.4219, 0.3182, 0.9164], ["Al", 0.8576, 0.415, 0.7518], ["N", 0.2426, 0.1657, 0.8641], ["N", 0.6675, 0.3006, 0.953], ["N", 0.8732, 0.1107, 0.6887], ["N", 0.1541, 0.1788, 0.6802], ["O", 0.0056, 0.4885, 0.9632], ["O", 0.8099, 0.3672, 0.6834], ["Al", 0.9096, 0.8891, 0.7546], ["Al", 0.9158, 0.8107, 0.8739], ["Al", 0.6378, 0.2914, 0.8536], ["Ga", 0.1469, 0.2818, 0.872], ["Al", 0.5901, 0.7888, 0.7463], ["O", 0.8947, 0.8957, 0.6859], ["Al", 0.3499, 0.4945, 0.6455], ["N", 0.9569, 0.322, 0.7429], ["Al", 0.6636, 0.3842, 0.6967], ["Al", 0.8358, 0.9844, 0.8239], ["N", 0.0817, 0.4195, 0.6775], ["O", 0.0209, 0.755, 0.678], ["N", 0.317, 0.4432, 0.8799], ["O", 0.759, 0.9124, 0.7564], ["N", 0.9615, 0.9219, 0.841], ["Al", 0.1674, 0.5131, 0.9494], ["Al", 0.027, 0.5538, 0.8942], ["Al", 0.6847, 0.0069, 0.7043], ["Ga", 0.9039, 0.2648, 0.8292], ["N", 0.6989, 0.5746, 0.6862], ["O", 0.9533, 0.8653, 0.7868], ["O", 0.2676, 0.8718, 0.7198], ["O", 0.162, 0.8654, 0.9615], ["O", 0.5684, 0.8531, 0.8661], ["Al", 0.5536, 0.5086, 0.8231], ["Al", 0.9913, 0.7894, 0.6426], ["O", 0.3379, 0.1729, 0.6297], ["O", 0.5381, 0.4979, 0.9624], ["Ga", 0.5597, 0.6204, 0.7011], ["Al", 0.0868, 0.6605, 0.7887], ["Al", 0.8546, 0.3668, 0.9444], ["O", 0.6078, 0.1661, 0.8778], ["O", 0.9846, 0.0215, 0.9603], ["O", 0.6981, 0.0921, 0.7379], ["N", 0.5743, 0.4245, 0.86], ["Al", 0.9538, 0.5606, 0.845], ["Ga", 0.147, 0.0763, 0.83], ["O", 0.1427, 0.5327, 0.7937], ["O", 0.8418, 0.1884, 0.954], ["O", 0.4607, 0.8285, 0.7563], ["N", 0.2446, 0.3851, 0.7752], ["Ga", 0.9305, 0.3101, 0.7025], ["O", 0.5967, 0.047, 0.6793], ["Al", 0.4025, 0.3381, 0.8784], ["Al", 0.8893, 0.7588, 0.8147], ["Al", 0.7119, 0.5674, 0.8824], ["O", 0.518, 0.0478, 0.6298], ["Al", 0.2362, 0.5534, 0.6957], ["O", 0.5511, 0.2259, 0.8214], ["O", 0.9884, 0.496, 0.6295], ["Al", 0.1897, 0.0823, 0.6524], ["O", 0.6021, 0.7792, 0.9668], ["Al", 0.6534, 0.0405, 0.8727], ["O", 0.131, 0.7683, 0.6286], ["Al", 0.6471, 0.8193, 0.8971], ["N", 0.4905, 0.2854, 0.6809], ["O", 0.1826, 0.5782, 0.9146], ["O", 0.6952, 0.8184, 0.817], ["N", 0.5184, 0.3946, 0.7896], ["N", 0.9029, 0.6308, 0.8762], ["Al", 0.6227, 0.1871, 0.7531], ["O", 0.2992, 0.6148, 0.6298], ["O", 0.9023, 0.4012, 0.9103], ["O", 0.2263, 0.5875, 0.7324], ["N", 0.1654, 0.3425, 0.9581], ["O", 0.7389, 0.5825, 0.8155], ["Al", 0.2865, 0.7662, 0.7425], ["O", 0.2794, 0.9977, 0.6665], ["Al", 0.927, 0.8664, 0.9386], ["O", 0.3097, 0.6605, 0.965], ["O", 0.3211, 0.1649, 0.9608], ["O", 0.8194, 0.6639, 0.6309], ["Al", 0.8645, 0.1136, 0.7585], ["O", 0.3385, 0.2894, 0.7368], ["Al", 0.0039, 0.0695, 0.705], ["O", 0.0949, 0.5589, 0.8612], ["Al", 0.3148, 0.9991, 0.946], ["O", 0.2372, 0.6991, 0.677], ["Al", 0.4678, 0.7909, 0.9483], ["O", 0.5096, 0.5158, 0.6309], ["O", 0.0132, 0.8951, 0.9047], ["Al", 0.3341, 0.5872, 0.8982], ["N", 0.0118, 0.9709, 0.6344], ["O", 0.6998, 0.9052, 0.6363], ["Al", 0.6967, 0.3937, 0.8045], ["Al", 0.0589, 0.2658, 0.6593], ["O", 0.4696, 0.0874, 0.7729], ["O", 0.6738, 0.5474, 0.9187], ["Al", 0.8346, 0.3567, 0.6463], ["O", 0.7268, 0.7343, 0.8751], ["N", 0.4896, 0.7006, 0.9177], ["Al", 0.423, 0.1988, 0.7962], ["N", 0.0198, 0.0834, 0.7437], ["N", 0.674, 0.3563, 0.6337], ["Al", 0.0025, 0.1756, 0.9425], ["Al", 0.427, 0.4376, 0.7615], ["Al", 0.5747, 0.3926, 0.938], ["O", 0.8795, 0.7545, 0.7327], ["Al", 0.8706, 0.7307, 0.6979], ["Al", 0.6647, 0.049, 0.6462], ["N", 0.3763, 0.5089, 0.6849], ["O", 0.4308, 0.5783, 0.823], ["Ga", 0.3406, 0.3004, 0.6966], ["N", 0.0911, 0.3064, 0.8354], ["Al", 0.1877, 0.1962, 0.7642], ["Al", 0.1495, 0.6185, 0.6453], ["O", 0.6083, 0.8164, 0.7081], ["O", 0.2938, 0.0224, 0.9115], ["Al", 0.8616, 0.9714, 0.6562]]}, "structure_after_r2scan": {"lattice_angstrom": [[9.567, 5.524, 0.0], [-9.567, 5.524, 0.0], [0.0, 0.0, 47.362]], "sites_fractional": [["Ga", 0.0006, 0.5015, 0.5901], ["Ga", 0.1691, 0.8302, 0.5902], ["Ga", 0.006, 0.9995, 0.5942], ["Ga", 0.1716, 0.335, 0.5919], ["Ga", 0.3383, 0.6653, 0.5907], ["Ga", 0.3376, 0.1694, 0.5929], ["Ga", 0.5061, 0.5025, 0.5909], ["Ga", 0.6751, 0.8464, 0.5953], ["Ga", 0.5034, 0.0102, 0.592], ["Ga", 0.6713, 0.3382, 0.595], ["Ga", 0.8334, 0.6668, 0.5907], ["Ga", 0.8422, 0.177, 0.5949], ["N", 0.1725, 0.6657, 0.5776], ["N", 0.3336, 0.0002, 0.5786], ["N", 0.1692, 0.1671, 0.5793], ["N", 0.3388, 0.4998, 0.5781], ["N", 0.5051, 0.8386, 0.5809], ["N", 0.5039, 0.335, 0.5789], ["N", 0.6695, 0.6762, 0.5796], ["N", 0.8412, 0.0067, 0.5804], ["N", 0.6737, 0.1731, 0.579], ["N", 0.8364, 0.5038, 0.5775], ["N", 0.0026, 0.8333, 0.5784], ["N", 0.007, 0.3371, 0.5786], ["Ga", 0.167, 0.6662, 0.5368], ["Ga", 0.3337, 0.0005, 0.5374], ["Ga", 0.1667, 0.1662, 0.538], ["Ga", 0.3336, 0.4992, 0.5371], ["Ga", 0.5017, 0.8348, 0.5383], ["Ga", 0.501, 0.333, 0.5379], ["Ga", 0.6671, 0.6688, 0.5378], ["Ga", 0.8347, 0.0014, 0.5387], ["Ga", 0.6687, 0.1687, 0.5382], ["Ga", 0.8328, 0.4997, 0.5371], ["Ga", 0.0, 0.8337, 0.5374], ["Ga", 0.0003, 0.3328, 0.5376], ["N", 0.0, 0.5, 0.5241], ["N", 0.1667, 0.8333, 0.5241], ["N", 0.0, 0.0, 0.5241], ["N", 0.1667, 0.3333, 0.5241], ["N", 0.3333, 0.6667, 0.5241], ["N", 0.3333, 0.1667, 0.5241], ["N", 0.5, 0.5, 0.5241], ["N", 0.6667, 0.8333, 0.5241], ["N", 0.5, 0.0, 0.5241], ["N", 0.6667, 0.3333, 0.5241], ["N", 0.8333, 0.6667, 0.5241], ["N", 0.8333, 0.1667, 0.5241], ["Ga", 0.0, 0.5, 0.4827], ["Ga", 0.1667, 0.8333, 0.4827], ["Ga", 0.0, 0.0, 0.4827], ["Ga", 0.1667, 0.3333, 0.4827], ["Ga", 0.3333, 0.6667, 0.4827], ["Ga", 0.3333, 0.1667, 0.4827], ["Ga", 0.5, 0.5, 0.4827], ["Ga", 0.6667, 0.8333, 0.4827], ["Ga", 0.5, 0.0, 0.4827], ["Ga", 0.6667, 0.3333, 0.4827], ["Ga", 0.8333, 0.6667, 0.4827], ["Ga", 0.8333, 0.1667, 0.4827], ["N", 0.1667, 0.6667, 0.4692], ["N", 0.3333, 1.0, 0.4692], ["N", 0.1667, 0.1667, 0.4692], ["N", 0.3333, 0.5, 0.4692], ["N", 0.5, 0.8333, 0.4692], ["N", 0.5, 0.3333, 0.4692], ["N", 0.6667, 0.6667, 0.4692], ["N", 0.8333, 1.0, 0.4692], ["N", 0.6667, 0.1667, 0.4692], ["N", 0.8333, 0.5, 0.4692], ["N", 0.0, 0.8333, 0.4692], ["N", 1.0, 0.3333, 0.4692], ["Ga", 0.1667, 0.6667, 0.4279], ["Ga", 0.3333, 1.0, 0.4279], ["Ga", 0.1667, 0.1667, 0.4279], ["Ga", 0.3333, 0.5, 0.4279], ["Ga", 0.5, 0.8333, 0.4279], ["Ga", 0.5, 0.3333, 0.4279], ["Ga", 0.6667, 0.6667, 0.4279], ["Ga", 0.8333, 1.0, 0.4279], ["Ga", 0.6667, 0.1667, 0.4279], ["Ga", 0.8333, 0.5, 0.4279], ["Ga", 0.0, 0.8333, 0.4279], ["Ga", 1.0, 0.3333, 0.4279], ["N", 0.0, 0.5, 0.4144], ["N", 0.1667, 0.8333, 0.4144], ["N", 0.0, 0.0, 0.4144], ["N", 0.1667, 0.3333, 0.4144], ["N", 0.3333, 0.6667, 0.4144], ["N", 0.3333, 0.1667, 0.4144], ["N", 0.5, 0.5, 0.4144], ["N", 0.6667, 0.8333, 0.4144], ["N", 0.5, 0.0, 0.4144], ["N", 0.6667, 0.3333, 0.4144], ["N", 0.8333, 0.6667, 0.4144], ["N", 0.8333, 0.1667, 0.4144], ["Ga", 0.0, 0.5, 0.3731], ["Ga", 0.1667, 0.8333, 0.3731], ["Ga", 0.0, 0.0, 0.3731], ["Ga", 0.1667, 0.3333, 0.3731], ["Ga", 0.3333, 0.6667, 0.3731], ["Ga", 0.3333, 0.1667, 0.3731], ["Ga", 0.5, 0.5, 0.3731], ["Ga", 0.6667, 0.8333, 0.3731], ["Ga", 0.5, 0.0, 0.3731], ["Ga", 0.6667, 0.3333, 0.3731], ["Ga", 0.8333, 0.6667, 0.3731], ["Ga", 0.8333, 0.1667, 0.3731], ["N", 0.1667, 0.6667, 0.3595], ["N", 0.3333, 1.0, 0.3595], ["N", 0.1667, 0.1667, 0.3595], ["N", 0.3333, 0.5, 0.3595], ["N", 0.5, 0.8333, 0.3595], ["N", 0.5, 0.3333, 0.3595], ["N", 0.6667, 0.6667, 0.3595], ["N", 0.8333, 1.0, 0.3595], ["N", 0.6667, 0.1667, 0.3595], ["N", 0.8333, 0.5, 0.3595], ["N", 0.0, 0.8333, 0.3595], ["N", 1.0, 0.3333, 0.3595], ["H", 0.3333, 1.0, 0.338], ["H", 0.1667, 0.1667, 0.338], ["H", 0.3333, 0.5, 0.338], ["H", 0.5, 0.8333, 0.338], ["H", 0.6667, 0.6667, 0.338], ["H", 0.6667, 0.1667, 0.338], ["H", 0.8333, 0.5, 0.338], ["H", 0.0, 0.8333, 0.338], ["H", 1.0, 0.3333, 0.338], ["Ga", 0.9964, 0.5002, 0.0025], ["Ga", 0.1622, 0.8336, 0.9994], ["Ga", 0.9961, 0.9986, 0.9997], ["Ga", 0.1665, 0.3338, 0.9987], ["Ga", 0.3288, 0.6644, 0.0036], ["Ga", 0.3274, 0.1646, 0.0004], ["Ga", 0.5025, 0.4988, 0.0007], ["Ga", 0.6578, 0.8262, 0.0028], ["Ga", 0.4929, 0.9933, 0.9976], ["Ga", 0.6596, 0.3239, 0.9957], ["Ga", 0.831, 0.6717, 0.9989], ["Ga", 0.8312, 0.1657, 0.9997], ["N", 0.161, 0.6668, 0.0147], ["N", 0.3325, 0.0001, 0.0133], ["N", 0.1616, 0.166, 0.0134], ["N", 0.3335, 0.4972, 0.0138], ["N", 0.4937, 0.8336, 0.0151], ["N", 0.4991, 0.3284, 0.0129], ["N", 0.6654, 0.664, 0.0153], ["N", 0.8279, 0.9985, 0.0128], ["N", 0.6631, 0.162, 0.0117], ["N", 0.825, 0.4973, 0.0114], ["N", 0.997, 0.8345, 0.0138], ["N", 0.9971, 0.3305, 0.0136], ["Ga", 0.1658, 0.6676, 0.0554], ["Ga", 0.3338, 0.9999, 0.0543], ["Ga", 0.1661, 0.1667, 0.0545], ["Ga", 0.3336, 0.4989, 0.0549], ["Ga", 0.4993, 0.8345, 0.0555], ["Ga", 0.5005, 0.3324, 0.0542], ["Ga", 0.6669, 0.6659, 0.0554], ["Ga", 0.8331, 0.0003, 0.0546], ["Ga", 0.6656, 0.166, 0.0538], ["Ga", 0.8306, 0.4995, 0.0537], ["Ga", 0.9996, 0.8334, 0.0546], ["Ga", 1.0, 0.3324, 0.0548], ["N", 0.0, 0.5, 0.0683], ["N", 0.1667, 0.8333, 0.0683], ["N", 0.0, 0.0, 0.0683], ["N", 0.1667, 0.3333, 0.0683], ["N", 0.3333, 0.6667, 0.0683], ["N", 0.3333, 0.1667, 0.0683], ["N", 0.5, 0.5, 0.0683], ["N", 0.6667, 0.8333, 0.0683], ["N", 0.5, 0.0, 0.0683], ["N", 0.6667, 0.3333, 0.0683], ["N", 0.8333, 0.6667, 0.0683], ["N", 0.8333, 0.1667, 0.0683], ["Ga", 0.0, 0.5, 0.1097], ["Ga", 0.1667, 0.8333, 0.1097], ["Ga", 0.0, 0.0, 0.1097], ["Ga", 0.1667, 0.3333, 0.1097], ["Ga", 0.3333, 0.6667, 0.1097], ["Ga", 0.3333, 0.1667, 0.1097], ["Ga", 0.5, 0.5, 0.1097], ["Ga", 0.6667, 0.8333, 0.1097], ["Ga", 0.5, 0.0, 0.1097], ["Ga", 0.6667, 0.3333, 0.1097], ["Ga", 0.8333, 0.6667, 0.1097], ["Ga", 0.8333, 0.1667, 0.1097], ["N", 0.1667, 0.6667, 0.1232], ["N", 0.3333, 1.0, 0.1232], ["N", 0.1667, 0.1667, 0.1232], ["N", 0.3333, 0.5, 0.1232], ["N", 0.5, 0.8333, 0.1232], ["N", 0.5, 0.3333, 0.1232], ["N", 0.6667, 0.6667, 0.1232], ["N", 0.8333, 1.0, 0.1232], ["N", 0.6667, 0.1667, 0.1232], ["N", 0.8333, 0.5, 0.1232], ["N", 0.0, 0.8333, 0.1232], ["N", 1.0, 0.3333, 0.1232], ["Ga", 0.1667, 0.6667, 0.1645], ["Ga", 0.3333, 1.0, 0.1645], ["Ga", 0.1667, 0.1667, 0.1645], ["Ga", 0.3333, 0.5, 0.1645], ["Ga", 0.5, 0.8333, 0.1645], ["Ga", 0.5, 0.3333, 0.1645], ["Ga", 0.6667, 0.6667, 0.1645], ["Ga", 0.8333, 1.0, 0.1645], ["Ga", 0.6667, 0.1667, 0.1645], ["Ga", 0.8333, 0.5, 0.1645], ["Ga", 0.0, 0.8333, 0.1645], ["Ga", 1.0, 0.3333, 0.1645], ["N", 0.0, 0.5, 0.178], ["N", 0.1667, 0.8333, 0.178], ["N", 0.0, 0.0, 0.178], ["N", 0.1667, 0.3333, 0.178], ["N", 0.3333, 0.6667, 0.178], ["N", 0.3333, 0.1667, 0.178], ["N", 0.5, 0.5, 0.178], ["N", 0.6667, 0.8333, 0.178], ["N", 0.5, 0.0, 0.178], ["N", 0.6667, 0.3333, 0.178], ["N", 0.8333, 0.6667, 0.178], ["N", 0.8333, 0.1667, 0.178], ["Ga", 0.0, 0.5, 0.2193], ["Ga", 0.1667, 0.8333, 0.2193], ["Ga", 0.0, 0.0, 0.2193], ["Ga", 0.1667, 0.3333, 0.2193], ["Ga", 0.3333, 0.6667, 0.2193], ["Ga", 0.3333, 0.1667, 0.2193], ["Ga", 0.5, 0.5, 0.2193], ["Ga", 0.6667, 0.8333, 0.2193], ["Ga", 0.5, 0.0, 0.2193], ["Ga", 0.6667, 0.3333, 0.2193], ["Ga", 0.8333, 0.6667, 0.2193], ["Ga", 0.8333, 0.1667, 0.2193], ["N", 0.1667, 0.6667, 0.2329], ["N", 0.3333, 1.0, 0.2329], ["N", 0.1667, 0.1667, 0.2329], ["N", 0.3333, 0.5, 0.2329], ["N", 0.5, 0.8333, 0.2329], ["N", 0.5, 0.3333, 0.2329], ["N", 0.6667, 0.6667, 0.2329], ["N", 0.8333, 1.0, 0.2329], ["N", 0.6667, 0.1667, 0.2329], ["N", 0.8333, 0.5, 0.2329], ["N", 0.0, 0.8333, 0.2329], ["N", 1.0, 0.3333, 0.2329], ["H", 0.3333, 1.0, 0.2544], ["H", 0.1667, 0.1667, 0.2544], ["H", 0.3333, 0.5, 0.2544], ["H", 0.5, 0.8333, 0.2544], ["H", 0.6667, 0.6667, 0.2544], ["H", 0.6667, 0.1667, 0.2544], ["H", 0.8333, 0.5, 0.2544], ["H", 0.0, 0.8333, 0.2544], ["H", 1.0, 0.3333, 0.2544], ["O", 0.1973, 0.3424, 0.6315], ["Al", 0.4481, 0.1107, 0.6599], ["Al", 0.2208, 0.4384, 0.8124], ["O", 0.0012, 0.6778, 0.8179], ["Al", 0.1246, 0.4391, 0.7595], ["O", 0.6851, 0.3404, 0.7315], ["N", 0.1053, 0.1738, 0.9122], ["O", 0.7365, 0.304, 0.7787], ["O", 0.7906, 0.0802, 0.8497], ["O", 0.8247, 0.7162, 0.9617], ["O", 0.2333, 0.7934, 0.7771], ["N", 0.8075, 0.3705, 0.8341], ["N", 0.4766, 0.969, 0.956], ["Al", 0.4126, 0.9067, 0.7855], ["Al", 0.1646, 0.0502, 0.8963], ["N", 0.8528, 0.1993, 0.6354], ["Al", 0.6404, 0.0983, 0.9369], ["O", 0.8611, 0.1109, 0.7969], ["Al", 0.1929, 0.8232, 0.6886], ["Al", 0.264, 0.263, 0.9367], ["Al", 0.6669, 0.517, 0.6467], ["O", 0.5182, 0.5937, 0.7424], ["Al", 0.5227, 0.7684, 0.8306], ["O", 0.7605, 0.83, 0.9242], ["O", 0.4555, 0.8653, 0.8165], ["O", 0.9747, 0.574, 0.7596], ["O", 0.6712, 0.0068, 0.9098], ["N", 0.2268, 0.1157, 0.7952], ["Al", 0.6425, 0.6667, 0.9427], ["O", 0.418, 0.3132, 0.9165], ["Al", 0.8516, 0.4084, 0.7518], ["N", 0.2378, 0.1599, 0.8642], ["N", 0.6647, 0.2969, 0.9532], ["N", 0.8522, 0.0911, 0.6886], ["N", 0.1442, 0.1702, 0.6803], ["O", 0.0026, 0.4853, 0.9633], ["O", 0.8022, 0.3554, 0.6838], ["Al", 0.8987, 0.88, 0.7546], ["Al", 0.9113, 0.8026, 0.8737], ["Al", 0.6285, 0.2811, 0.8536], ["Ga", 0.1426, 0.2763, 0.8715], ["Al", 0.5805, 0.7792, 0.7464], ["O", 0.8912, 0.885, 0.6849], ["Al", 0.3536, 0.4968, 0.6458], ["N", 0.9465, 0.3094, 0.7434], ["Al", 0.6544, 0.3713, 0.6964], ["Al", 0.8264, 0.9749, 0.8244], ["N", 0.0695, 0.403, 0.6794], ["O", 0.0088, 0.7381, 0.6781], ["N", 0.3124, 0.4372, 0.8801], ["O", 0.7489, 0.904, 0.7562], ["N", 0.9537, 0.9135, 0.841], ["Al", 0.1639, 0.5095, 0.9486], ["Al", 0.0195, 0.5449, 0.8934], ["Al", 0.6666, 0.9959, 0.7049], ["Ga", 0.8965, 0.2556, 0.8291], ["N", 0.6883, 0.563, 0.6859], ["O", 0.9441, 0.8535, 0.7863], ["O", 0.254, 0.8587, 0.7214], ["O", 0.1615, 0.8616, 0.962], ["O", 0.5597, 0.8447, 0.8664], ["Al", 0.5473, 0.5038, 0.8231], ["Al", 0.9912, 0.7919, 0.6435], ["O", 0.3362, 0.1562, 0.6312], ["O", 0.5364, 0.4943, 0.9627], ["Ga", 0.5491, 0.6097, 0.7015], ["Al", 0.0794, 0.6502, 0.7889], ["Al", 0.8518, 0.3629, 0.9445], ["O", 0.6005, 0.1583, 0.8785], ["O", 0.9795, 0.017, 0.9605], ["O", 0.686, 0.0847, 0.7378], ["N", 0.5688, 0.4171, 0.86], ["Al", 0.9443, 0.5497, 0.8447], ["Ga", 0.1385, 0.0732, 0.8299], ["O", 0.1308, 0.52, 0.7941], ["O", 0.8387, 0.1849, 0.9551], ["O", 0.4524, 0.8202, 0.7565], ["N", 0.2359, 0.3754, 0.7753], ["Ga", 0.9175, 0.292, 0.7032], ["O", 0.5803, 0.0434, 0.6791], ["Al", 0.397, 0.3313, 0.8782], ["Al", 0.8844, 0.7511, 0.8147], ["Al", 0.7072, 0.5595, 0.8822], ["O", 0.5204, 0.0455, 0.6303], ["Al", 0.2243, 0.5401, 0.696], ["O", 0.5404, 0.2154, 0.8217], ["O", 0.003, 0.5007, 0.6297], ["Al", 0.1881, 0.0774, 0.6534], ["O", 0.596, 0.7731, 0.9671], ["Al", 0.6463, 0.0328, 0.8729], ["O", 0.1321, 0.7741, 0.6283], ["Al", 0.6411, 0.8099, 0.8965], ["N", 0.4785, 0.2589, 0.6831], ["O", 0.1789, 0.5757, 0.914], ["O", 0.685, 0.8102, 0.8171], ["N", 0.5124, 0.3881, 0.7901], ["N", 0.8989, 0.6223, 0.8767], ["Al", 0.6153, 0.1833, 0.7534], ["O", 0.3086, 0.6227, 0.6297], ["O", 0.9015, 0.3912, 0.9105], ["O", 0.218, 0.5767, 0.7326], ["N", 0.1617, 0.3387, 0.9579], ["O", 0.7328, 0.5764, 0.816], ["Al", 0.2766, 0.7533, 0.7437], ["O", 0.2633, 0.9785, 0.6686], ["Al", 0.9199, 0.8628, 0.9381], ["O", 0.3055, 0.6569, 0.9648], ["O", 0.3175, 0.1611, 0.9612], ["O", 0.8212, 0.6737, 0.6306], ["Al", 0.8548, 0.1049, 0.7588], ["O", 0.3311, 0.2814, 0.7369], ["Al", 0.9915, 0.0589, 0.705], ["O", 0.0851, 0.5455, 0.8605], ["Al", 0.3107, 0.9957, 0.946], ["O", 0.2285, 0.6892, 0.6772], ["Al", 0.4641, 0.7864, 0.9477], ["O", 0.5123, 0.5168, 0.6309], ["O", 0.0069, 0.8885, 0.9047], ["Al", 0.3297, 0.5821, 0.8976], ["N", 0.0113, 0.9714, 0.6345], ["O", 0.6999, 0.9074, 0.6359], ["Al", 0.6863, 0.3852, 0.8049], ["Al", 0.0624, 0.2649, 0.6589], ["O", 0.4623, 0.0813, 0.7728], ["O", 0.6706, 0.543, 0.9186], ["Al", 0.848, 0.3651, 0.6474], ["O", 0.7224, 0.7268, 0.8754], ["N", 0.4849, 0.6923, 0.9179], ["Al", 0.4135, 0.1917, 0.7966], ["N", 0.0096, 0.0743, 0.7435], ["N", 0.6969, 0.3772, 0.6333], ["Al", 0.9987, 0.1712, 0.9423], ["Al", 0.4184, 0.4283, 0.7621], ["Al", 0.5707, 0.3887, 0.9378], ["O", 0.864, 0.7446, 0.7325], ["Al", 0.8587, 0.7186, 0.6979], ["Al", 0.6705, 0.0539, 0.6473], ["N", 0.368, 0.5, 0.6849], ["O", 0.4224, 0.5707, 0.8229], ["Ga", 0.3342, 0.2876, 0.6973], ["N", 0.0828, 0.2905, 0.8347], ["Al", 0.1787, 0.1857, 0.7644], ["Al", 0.1621, 0.6354, 0.6432], ["O", 0.5944, 0.8072, 0.7081], ["O", 0.2881, 0.0196, 0.9118], ["Al", 0.8581, 0.9659, 0.6565]]}, "definitions": "The barrier for holes is the channel's valence edge less the insulator's, and that for electrons is the insulator's conduction edge less the channel's. By our own rule, the glass's valence edge passes over one filled level for every 20 anions, which in oxides usually puts it 0.2 to 0.7 eV under the highest, and with nitrogen can put it further. Its conduction edge passes over up to as many empty levels that are spread over fewer than ten atoms.", "run_times": ["r²SCAN and HSE06 on the channel's crystal (4 atoms): 11 s on 16 vCPUs (Intel Xeon).", "melt, quench and vibrations of the glass with PET-MAD, 6 runs (129 atoms): 2,273 to 2,385 s each on 4 vCPUs (AMD EPYC).", "r²SCAN relaxation of the glass in the DFT code, 6 runs (129 atoms): 110 to 417 s each on 16 vCPUs (AMD EPYC, Intel Xeon).", "levels of the glass in the DFT code, once with HSE06 and twice with dielectric-dependent PBE0, 6 runs (129 atoms): 195 to 565 s each on 16 vCPUs (Intel Xeon).", "melt and quench of the insulator on the channel with PET-MAD, 10 runs (314 atoms): 904 to 1,890 s each on 16 vCPUs (AMD EPYC, Intel Xeon).", "r²SCAN relaxation of the stack in the DFT code, 10 runs (404 atoms): 297 to 702 s each on 16 vCPUs (AMD EPYC, Intel Xeon)."]}